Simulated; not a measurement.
{"material": "RhSi on BAs(110)", "family": "semiconductors under one contact", "design": {"semiconductor": "BAs", "face": "(110)", "contact": "RhSi"}, "name": "RhSi on BAs(110)", "semiconductor": "BAs", "semiconductor_face": "(110)", "contact": "RhSi", "contact_structure": "FeSi type", "contact_space_group": "P2_13", "spin": "none, so any magnetic order is left out", "terminating_element": null, "segregated_element": null, "method": "Periodic cells of alternating semiconductor and contact, each with two interfaces and its own orientation of the contact, which takes the strain. The learned potential PET-MAD chose each cell's endings and arrangement. Our DFT code then relaxed all but the semiconductor's middle in r²SCAN (PAW, 480 eV). A barrier joins r²SCAN's Fermi level to the bulk's HSE06 band edges through the electrostatic potential in that middle, with spin–orbit coupling in the valence edge. It and the interface energy are means of the cell's two interfaces. The interface energy is against the bulk semiconductor and the strained contact, whose strain energy is the learned potential's, at the chemical potentials given, which are in the middle of any range that is left free, and against the pure element for any added atoms. That with no reservoir has each cell at the potentials that favour it least, of those that the two crystals allow. A relaxation has settled once its forces are under 0.12 eV/Å and the next step promises under 0.03 eV, or once they are under 0.35 eV/Å and two steps have gained under 0.03 eV.", "check_against_measurements": {"summary": "The calculated electron barriers were compared with 84 published values, for cleanly laid metals and a few silicides on 16 semiconductors, and their difference between two semiconductors under one contact was 0.42 eV off (root mean square), or 0.38 eV without two partly finished cases. Diamond, SiC, GaN and ZnO were then set aside, as their barriers had been 0.6 to 1.2 eV off in separate checks of changing the contact, and on the other eleven it was 0.30 eV off, against 0.58 eV for predicting none, with barriers that were 0.16 eV too low on average, and nearly 0.4 eV on ZnS, ZnTe and CdTe. The difference between two contacts on one III–V crystal was worse than predicting none, and so was that between two nitrides or other such compounds on Si or Ge. On Ge, counting a later comparison, six of the seven contacts that were calculated under 0.35 eV measure 0.49 to 0.60. The ordered alloys, InAs, GaSb, AlSb, AlP, BP, BAs, BeTe, CdSe, the polar faces of CdS, compound contacts on any of these but Si and Ge, hole barriers, interface energies and the effect of changing the face are unchecked.", "properties": {"electron barrier": {"bar": "missed, with an error in a change of 0.42 eV, against a bar of 0.40 and 1.50 for predicting no change, once two partly finished cases are counted", "least_change_taken_as_resolved": "0.45 eV"}}, "failed": {"a barrier's change between two contacts on one III–V crystal": "an error in a change of 0.22 eV, against a bar of 0.40 and 0.17 for predicting no change", "a barrier's change between two nitrides or other such compounds on Si or Ge": "an error in a change of 0.36 eV, against a bar of 0.40 and 0.26 for predicting no change"}}, "notes": ["arsenic's chemical potential is against its layers as r²SCAN relaxed them, which lie much further apart than in grey arsenic", "every interface is clean and at 0 K; the search lets the outer 3 to 4 Å of each crystal mix, which for a reactive metal can take up most or all of the contact, as that may be only 11 Å thick", "the search is short and can miss the lowest arrangement, and the barriers have no image lowering or band bending", "the k-mesh is shifted to leave out the zone's centre, so states at a band's very edge aren't sampled; a negative barrier means that the Fermi level lies in the band, and its size is rough", "VASP supplied the band edges' small steps from the k-mesh to the true extrema, and the spin–orbit shift"], "caution": "Some of these results are doubtful; see the notes after them.", "electron_barrier_eV": 1.57, "hole_barrier_eV": 0.19, "hse06_band_gap_eV": 1.76, "interface_energy_J_per_m2": 1.67, "interface_energy_with_no_reservoir_J_per_m2": 1.92, "values_are": "means over the cells", "cells_without_a_result": 0, "barrier_standard_error_eV": 0.09, "barrier_standard_error_is": "from the difference between a cell's two interfaces", "chemical_potentials_against_the_elements_eV": {"B": -0.1, "As": -0.1, "Rh": -0.81, "Si": -0.81}, "cells": [{"contact_face": "(110)", "contact_strains_percent": [2.2, 2.2], "area_angstrom2": 64.8, "formula": "As48B46Rh32Si30", "electron_barrier_eV": 1.65, "hole_barrier_eV": 0.11, "interface_energy_J_per_m2": 1.53, "rough_electron_barriers_at_the_semiconductors_upper_and_lower_faces_from_the_field_in_its_middle_eV": [1.76, 1.53], "k_mesh": [4, 4, 1], "largest_force_eV_per_angstrom": 0.094, "relaxation_settled": true, "thickest_mixed_layer_angstrom": 0.0, "contact_atoms": 62, "contact_atoms_over_3.6_angstrom_from_the_semiconductors": 38, "structure_from_the_learned_potential": {"lattice_angstrom": [[6.769, 4.786, 0.0], [-6.769, 4.786, 0.0], [6.234, -0.047, 33.359]], "species": ["Si", "Si", "Rh", "Rh", "Si", "Si", "Rh", "Rh", "Rh", "Rh", "Si", "Si", "Rh", "Rh", "Si", "Si", "As", "As", "As", "As", "B", "B", "B", "As", "As", "B", "As", "As", "B", "B", "B", "B", "As", "As", "B", "B", "As", "As", "B", "As", "B", "As", "B", "As", "B", "As", "B", "As", "B", "As", "B", "As", "B", "As", "B", "As", "B", "As", "B", "As", "B", "As", "B", "As", "B", "As", "B", "As", "B", "As", "B", "As", "B", "As", "B", "As", "B", "As", "B", "As", "B", "As", "B", "As", "B", "As", "B", "As", "B", "As", "B", "As", "B", "As", "As", "As", "B", "B", "B", "B", "As", "As", "B", "B", "As", "As", "As", "As", "B", "B", "Rh", "Rh", "Si", "Si", "Rh", "Rh", "Rh", "Rh", "Si", "Si", "Rh", "Rh", "Si", "Si", "Si", "Si", "Si", "Si", "Rh", "Rh", "Rh", "Rh", "Rh", "Rh", "Rh", "Rh", "Si", "Si", "Si", "Si", "Si", "Si", "Si", "Si", "Rh", "Rh", "Rh", "Rh", "Rh", "Rh", "Rh", "Rh", "Si", "Si", "Si", "Si"], "cartesian_positions_angstrom": [[-1.186, 5.22, -14.116], [5.584, 5.22, -14.116], [-0.47, 2.969, -13.597], [-0.47, 7.755, -13.597], [-5.231, 4.381, -13.245], [1.538, 4.381, -13.245], [2.219, 6.726, -12.825], [2.219, 1.939, -12.825], [3.864, 4.336, -12.634], [-2.905, 4.336, -12.634], [-2.227, 1.94, -12.085], [-2.227, 6.726, -12.085], [-0.212, 5.458, -11.934], [-0.212, 0.672, -11.934], [1.579, 7.056, -10.6], [1.579, 2.27, -10.6], [3.464, 3.695, -10.211], [-3.305, 3.695, -10.211], [-0.129, 3.782, -10.171], [-0.129, 8.568, -10.171], [-1.673, 7.195, -10.121], [-1.673, 2.409, -10.12], [3.412, 4.82, -8.457], [1.686, 5.937, -8.466], [-5.082, 5.937, -8.466], [-3.356, 4.819, -8.456], [-1.676, 6.014, -8.45], [-1.676, 1.227, -8.45], [-0.009, 4.787, -8.396], [6.761, 4.788, -8.397], [1.7, 2.401, -6.793], [1.697, 7.186, -6.793], [3.395, 3.596, -6.781], [-3.377, 3.596, -6.78], [-1.692, 7.185, -6.752], [-1.694, 2.4, -6.753], [-0.002, 8.37, -6.749], [-0.002, 3.582, -6.748], [-3.386, 4.786, -5.079], [1.698, 5.986, -5.085], [0.003, -0.0, -5.069], [-1.693, 5.981, -5.072], [0.004, 4.786, -5.069], [-1.693, 1.196, -5.074], [3.385, 4.785, -5.079], [-5.073, 5.987, -5.086], [-1.692, 7.18, -3.384], [-3.384, 3.59, -3.384], [1.692, 2.393, -3.384], [0.0, 8.376, -3.384], [1.692, 7.18, -3.384], [0.0, 3.59, -3.384], [-1.692, 2.393, -3.384], [3.384, 3.59, -3.384], [-6.769, 4.786, -1.692], [-1.692, 5.983, -1.692], [3.384, 4.786, -1.692], [-5.077, 5.983, -1.692], [-3.384, 4.786, -1.692], [1.692, 5.983, -1.692], [0.0, 4.786, -1.692], [-1.692, 1.197, -1.692], [1.692, 2.393, 0.0], [0.0, 8.376, 0.0], [-1.692, 2.393, 0.0], [3.384, 3.59, 0.0], [-1.692, 7.18, 0.0], [-3.384, 3.59, 0.0], [1.692, 7.18, 0.0], [0.0, 3.59, 0.0], [3.384, 4.786, 1.692], [-5.077, 5.983, 1.692], [0.0, 4.786, 1.692], [-1.692, 1.197, 1.692], [-6.769, 4.786, 1.692], [-1.692, 5.983, 1.692], [-3.384, 4.786, 1.692], [1.692, 5.983, 1.692], [-1.692, 2.393, 3.384], [3.384, 3.59, 3.384], [1.692, 7.18, 3.384], [0.0, 3.59, 3.384], [1.692, 2.393, 3.384], [0.0, 8.376, 3.384], [-1.692, 7.18, 3.384], [-3.384, 3.59, 3.384], [-0.001, 4.774, 5.107], [-1.683, 1.201, 5.082], [-3.386, 4.795, 5.062], [1.681, 5.979, 5.067], [3.384, 4.795, 5.062], [-5.089, 5.979, 5.067], [-0.002, -0.013, 5.107], [-1.683, 5.986, 5.082], [3.368, 3.571, 6.728], [-3.401, 3.572, 6.728], [-1.696, 2.437, 6.743], [1.684, 7.172, 6.734], [-1.695, 7.223, 6.743], [1.684, 2.385, 6.734], [0.014, 8.388, 6.859], [0.014, 3.601, 6.859], [3.362, 4.742, 8.364], [-3.408, 4.742, 8.364], [-1.695, 1.206, 8.412], [-1.695, 5.992, 8.412], [1.724, 6.0, 8.441], [-5.046, 6.0, 8.441], [0.012, 0.034, 8.595], [0.012, 4.82, 8.595], [2.141, 7.77, 10.094], [2.141, 2.984, 10.094], [-2.618, 4.258, 10.227], [4.151, 4.258, 10.227], [-0.29, 9.092, 10.754], [-0.29, 4.306, 10.754], [-1.948, 6.677, 10.765], [-1.948, 1.891, 10.765], [0.371, 1.954, 11.31], [0.371, 6.74, 11.31], [-4.379, 5.303, 11.688], [2.39, 5.303, 11.688], [3.098, 2.765, 12.23], [-3.671, 2.765, 12.23], [4.938, 5.186, 12.637], [-1.831, 5.186, 12.637], [0.9, 4.368, 13.221], [-5.869, 4.368, 13.221], [-0.994, 2.948, 13.218], [-0.994, 7.734, 13.218], [1.568, 1.786, 14.086], [1.568, 6.572, 14.086], [-3.52, 4.19, 14.144], [3.249, 4.19, 14.144], [-0.965, 5.359, 14.865], [5.804, 5.359, 14.865], [-2.919, 6.749, 14.912], [3.85, 6.749, 14.912], [-0.142, 7.564, 15.467], [-0.142, 2.778, 15.467], [-5.217, 5.159, 15.972], [1.552, 5.159, 15.972], [-2.449, 4.36, 16.536], [4.32, 4.36, 16.536], [2.365, 7.738, 16.572], [2.365, 2.952, 16.572], [-1.834, 1.795, 17.305], [-1.834, 6.582, 17.305], [-0.166, 8.97, 17.361], [-0.166, 4.183, 17.361], [-4.343, 5.308, 18.196], [2.426, 5.308, 18.196], [0.501, 1.968, 18.196], [0.501, 6.755, 18.196], [3.262, 2.813, 18.798], [-3.507, 2.813, 18.798]]}, "structure_relaxed_in_r2scan": {"lattice_angstrom": [[6.769, 4.786, 0.0], [-6.769, 4.786, 0.0], [5.98, -0.02, 33.267]], "species": ["Si", "Si", "Rh", "Rh", "Si", "Si", "Rh", "Rh", "Rh", "Rh", "Si", "Si", "Rh", "Rh", "Si", "Si", "As", "As", "As", "As", "B", "B", "B", "As", "As", "B", "As", "As", "B", "B", "B", "B", "As", "As", "B", "B", "As", "As", "B", "As", "B", "As", "B", "As", "B", "As", "B", "As", "B", "As", "B", "As", "B", "As", "B", "As", "B", "As", "B", "As", "B", "As", "B", "As", "B", "As", "B", "As", "B", "As", "B", "As", "B", "As", "B", "As", "B", "As", "B", "As", "B", "As", "B", "As", "B", "As", "B", "As", "B", "As", "B", "As", "B", "As", "As", "As", "B", "B", "B", "B", "As", "As", "B", "B", "As", "As", "As", "As", "B", "B", "Rh", "Rh", "Si", "Si", "Rh", "Rh", "Rh", "Rh", "Si", "Si", "Rh", "Rh", "Si", "Si", "Si", "Si", "Si", "Si", "Rh", "Rh", "Rh", "Rh", "Rh", "Rh", "Rh", "Rh", "Si", "Si", "Si", "Si", "Si", "Si", "Si", "Si", "Rh", "Rh", "Rh", "Rh", "Rh", "Rh", "Rh", "Rh", "Si", "Si", "Si", "Si"], "cartesian_positions_angstrom": [[-1.105, 5.239, -14.091], [5.664, 5.239, -14.091], [-0.384, 2.918, -13.605], [-0.384, 7.704, -13.605], [-5.133, 4.39, -13.274], [1.636, 4.39, -13.274], [2.327, 6.728, -12.823], [2.327, 1.942, -12.823], [3.953, 4.321, -12.588], [-2.816, 4.321, -12.588], [-2.109, 1.93, -12.039], [-2.109, 6.716, -12.039], [-0.078, 5.426, -11.926], [-0.078, 0.64, -11.926], [1.596, 7.036, -10.585], [1.597, 2.25, -10.585], [3.455, 3.662, -10.19], [-3.314, 3.662, -10.19], [-0.111, 3.747, -10.172], [-0.111, 8.533, -10.172], [-1.678, 7.21, -10.092], [-1.677, 2.423, -10.092], [3.403, 4.818, -8.447], [1.684, 5.94, -8.447], [-5.086, 5.94, -8.447], [-3.367, 4.818, -8.447], [-1.676, 6.002, -8.434], [-1.676, 1.216, -8.434], [-0.008, 4.781, -8.4], [6.76, 4.781, -8.4], [1.694, 2.403, -6.78], [1.693, 7.19, -6.78], [3.39, 3.586, -6.775], [-3.379, 3.585, -6.775], [-1.694, 7.178, -6.745], [-1.694, 2.392, -6.745], [-0.007, 8.364, -6.745], [-0.006, 3.578, -6.745], [-3.388, 4.786, -5.079], [1.693, 5.983, -5.081], [0.0, 0.001, -5.069], [-1.696, 5.977, -5.066], [0.0, 4.787, -5.069], [-1.696, 1.191, -5.066], [3.38, 4.786, -5.079], [-5.076, 5.983, -5.081], [-1.692, 7.18, -3.384], [-3.384, 3.59, -3.384], [1.692, 2.393, -3.384], [0.0, 8.376, -3.384], [1.692, 7.18, -3.384], [0.0, 3.59, -3.384], [-1.692, 2.393, -3.384], [3.384, 3.59, -3.384], [-6.769, 4.786, -1.692], [-1.692, 5.983, -1.692], [3.384, 4.786, -1.692], [-5.077, 5.983, -1.692], [-3.384, 4.786, -1.692], [1.692, 5.983, -1.692], [0.0, 4.786, -1.692], [-1.692, 1.197, -1.692], [1.692, 2.393, 0.0], [0.0, 8.376, 0.0], [-1.692, 2.393, 0.0], [3.384, 3.59, 0.0], [-1.692, 7.18, 0.0], [-3.384, 3.59, 0.0], [1.692, 7.18, 0.0], [0.0, 3.59, 0.0], [3.384, 4.786, 1.692], [-5.077, 5.983, 1.692], [0.0, 4.786, 1.692], [-1.692, 1.197, 1.692], [-6.769, 4.786, 1.692], [-1.692, 5.983, 1.692], [-3.384, 4.786, 1.692], [1.692, 5.983, 1.692], [-1.692, 2.393, 3.384], [3.384, 3.59, 3.384], [1.692, 7.18, 3.384], [0.0, 3.59, 3.384], [1.692, 2.393, 3.384], [0.0, 8.376, 3.384], [-1.692, 7.18, 3.384], [-3.384, 3.59, 3.384], [0.007, 4.782, 5.1], [-1.678, 1.194, 5.079], [-3.382, 4.796, 5.055], [1.688, 5.977, 5.067], [3.388, 4.796, 5.055], [-5.082, 5.976, 5.067], [0.007, -0.005, 5.099], [-1.678, 5.981, 5.079], [3.378, 3.566, 6.71], [-3.391, 3.567, 6.71], [-1.68, 2.444, 6.736], [1.694, 7.17, 6.742], [-1.68, 7.23, 6.736], [1.694, 2.383, 6.742], [0.026, 8.39, 6.843], [0.026, 3.603, 6.843], [3.384, 4.759, 8.332], [-3.385, 4.759, 8.332], [-1.679, 1.199, 8.389], [-1.679, 5.985, 8.389], [1.739, 5.987, 8.453], [-5.03, 5.987, 8.453], [0.014, 0.044, 8.591], [0.014, 4.831, 8.591], [2.058, 7.736, 10.123], [2.058, 2.95, 10.123], [-2.702, 4.251, 10.183], [4.067, 4.251, 10.183], [-0.35, 9.078, 10.758], [-0.35, 4.292, 10.758], [-1.999, 6.672, 10.75], [-1.999, 1.886, 10.75], [0.312, 1.982, 11.379], [0.312, 6.769, 11.379], [-4.418, 5.274, 11.716], [2.351, 5.274, 11.716], [3.066, 2.811, 12.244], [-3.703, 2.811, 12.244], [4.84, 5.197, 12.631], [-1.929, 5.197, 12.631], [0.826, 4.349, 13.248], [-5.943, 4.349, 13.248], [-1.162, 2.95, 13.205], [-1.162, 7.737, 13.205], [1.476, 1.885, 13.977], [1.476, 6.672, 13.977], [-3.621, 4.293, 14.241], [3.148, 4.293, 14.241], [-0.97, 5.336, 14.842], [5.799, 5.336, 14.842], [-3.018, 6.771, 14.863], [3.751, 6.771, 14.863], [-0.236, 7.61, 15.451], [-0.236, 2.824, 15.451], [-5.322, 5.21, 15.931], [1.447, 5.21, 15.931], [-2.55, 4.379, 16.52], [4.219, 4.379, 16.52], [2.155, 7.705, 16.543], [2.155, 2.919, 16.543], [-1.939, 1.911, 17.149], [-1.939, 6.697, 17.149], [-0.268, 9.08, 17.413], [-0.268, 4.294, 17.413], [-4.36, 5.302, 18.151], [2.409, 5.302, 18.151], [0.38, 1.966, 18.118], [0.38, 6.752, 18.118], [3.154, 2.824, 18.756], [-3.614, 2.824, 18.756]]}}, {"contact_face": "(110)", "contact_strains_percent": [2.2, 2.2], "area_angstrom2": 64.8, "formula": "As44B43Rh38Si34", "electron_barrier_eV": 1.49, "hole_barrier_eV": 0.27, "interface_energy_J_per_m2": 1.76, "rough_electron_barriers_at_the_semiconductors_upper_and_lower_faces_from_the_field_in_its_middle_eV": [1.7, 1.27], "k_mesh": [4, 4, 1], "largest_force_eV_per_angstrom": 0.108, "relaxation_settled": true, "thickest_mixed_layer_angstrom": 0.0, "contact_atoms": 72, "contact_atoms_over_3.6_angstrom_from_the_semiconductors": 48, "structure_from_the_learned_potential": {"lattice_angstrom": [[6.769, 4.786, 0.0], [-6.769, 4.786, 0.0], [3.767, -1.418, 33.921]], "species": ["Rh", "Rh", "Si", "Si", "Si", "Si", "Si", "Si", "Si", "Si", "Rh", "Rh", "Rh", "Rh", "Rh", "Rh", "B", "B", "As", "As", "As", "B", "As", "As", "B", "As", "B", "As", "As", "B", "B", "B", "As", "B", "As", "B", "As", "B", "As", "B", "As", "B", "As", "B", "As", "B", "As", "B", "As", "B", "As", "B", "As", "B", "As", "B", "As", "B", "As", "B", "As", "B", "As", "B", "As", "B", "As", "B", "As", "B", "As", "B", "As", "B", "As", "B", "As", "B", "As", "B", "As", "B", "As", "B", "As", "B", "As", "B", "B", "As", "As", "B", "B", "As", "As", "As", "As", "B", "B", "B", "B", "As", "As", "Rh", "Rh", "Si", "Si", "Rh", "Rh", "Rh", "Rh", "Si", "Si", "Rh", "Rh", "Si", "Si", "Si", "Si", "Si", "Si", "Rh", "Rh", "Rh", "Rh", "Rh", "Rh", "Rh", "Rh", "Si", "Si", "Si", "Si", "Si", "Si", "Si", "Si", "Rh", "Rh", "Rh", "Rh", "Rh", "Rh", "Rh", "Rh", "Si", "Si", "Si", "Si", "Si", "Si", "Si", "Si", "Rh", "Rh", "Rh", "Rh", "Rh", "Rh"], "cartesian_positions_angstrom": [[-1.093, 2.405, -12.471], [-1.077, 7.146, -12.464], [0.872, 1.004, -12.413], [0.888, 5.775, -12.375], [4.807, 5.005, -11.78], [-1.955, 4.992, -11.767], [3.128, 2.43, -11.177], [3.098, 7.212, -11.15], [0.294, 3.454, -10.78], [0.367, 8.182, -10.778], [-4.399, 4.772, -10.731], [2.392, 4.725, -10.689], [-0.172, 1.042, -10.219], [-0.119, 5.89, -10.102], [4.821, 3.473, -9.978], [-2.012, 3.525, -9.971], [-3.399, 4.772, -8.593], [3.412, 4.676, -8.556], [-1.931, 6.221, -8.53], [-5.184, 5.873, -8.413], [-1.86, 1.325, -8.38], [6.569, 4.857, -8.283], [1.39, 5.559, -8.293], [-3.422, 3.612, -6.844], [1.659, 7.132, -6.813], [3.41, 3.578, -6.775], [1.717, 2.415, -6.78], [-0.052, 8.308, -6.782], [0.116, 3.689, -6.767], [-1.68, 2.527, -6.74], [-1.707, 7.128, -6.706], [-3.416, 4.77, -5.092], [1.705, 6.004, -5.064], [-0.004, -0.01, -5.093], [-1.703, 5.945, -5.058], [0.03, 4.797, -5.049], [-1.676, 1.236, -5.088], [3.388, 4.803, -5.089], [-5.084, 5.978, -5.089], [-1.692, 7.18, -3.384], [-3.384, 3.59, -3.384], [1.692, 2.393, -3.384], [0.0, 8.376, -3.384], [1.692, 7.18, -3.384], [0.0, 3.59, -3.384], [-1.692, 2.393, -3.384], [3.384, 3.59, -3.384], [-6.769, 4.786, -1.692], [-1.692, 5.983, -1.692], [3.384, 4.786, -1.692], [-5.077, 5.983, -1.692], [-3.384, 4.786, -1.692], [1.692, 5.983, -1.692], [0.0, 4.786, -1.692], [-1.692, 1.197, -1.692], [1.692, 2.393, 0.0], [0.0, 8.376, 0.0], [-1.692, 2.393, 0.0], [3.384, 3.59, 0.0], [-1.692, 7.18, 0.0], [-3.384, 3.59, 0.0], [1.692, 7.18, 0.0], [0.0, 3.59, 0.0], [3.384, 4.786, 1.692], [-5.077, 5.983, 1.692], [0.0, 4.786, 1.692], [-1.692, 1.197, 1.692], [-6.769, 4.786, 1.692], [-1.692, 5.983, 1.692], [-3.384, 4.786, 1.692], [1.692, 5.983, 1.692], [-1.692, 2.393, 3.384], [3.384, 3.59, 3.384], [1.692, 7.18, 3.384], [0.0, 3.59, 3.384], [1.692, 2.393, 3.384], [0.0, 8.376, 3.384], [-1.692, 7.18, 3.384], [-3.384, 3.59, 3.384], [0.008, 4.791, 5.071], [-1.695, 1.191, 5.05], [-3.395, 4.781, 5.094], [1.692, 5.989, 5.096], [3.374, 4.781, 5.094], [-5.077, 5.989, 5.096], [0.008, 0.005, 5.071], [-1.695, 5.977, 5.05], [-1.694, 7.215, 6.679], [-1.694, 2.428, 6.679], [0.002, 8.379, 6.778], [0.002, 3.593, 6.779], [1.682, 7.176, 6.803], [1.681, 2.39, 6.803], [3.375, 3.576, 6.813], [-3.394, 3.576, 6.813], [5.082, 5.977, 8.286], [-1.687, 5.977, 8.286], [3.386, 4.794, 8.482], [-3.383, 4.794, 8.483], [6.743, 4.768, 8.486], [-0.026, 4.768, 8.486], [1.669, 5.965, 8.533], [1.669, 1.178, 8.533], [-0.383, 3.376, 10.082], [-0.383, 8.162, 10.082], [-2.458, 6.897, 10.326], [-2.458, 2.11, 10.326], [3.648, 4.413, 10.688], [-3.122, 4.414, 10.688], [1.99, 6.776, 10.85], [1.99, 1.989, 10.85], [1.324, 4.396, 11.343], [-5.445, 4.396, 11.343], [-0.739, 1.04, 11.719], [-0.739, 5.827, 11.72], [-1.406, 8.365, 12.226], [-1.406, 3.578, 12.226], [3.54, 5.88, 12.648], [-3.228, 5.88, 12.648], [0.796, 6.75, 13.237], [0.796, 1.964, 13.238], [-4.072, 3.386, 13.222], [2.697, 3.386, 13.222], [0.14, 9.33, 14.1], [0.139, 4.543, 14.1], [-1.549, 2.15, 14.166], [-1.548, 6.938, 14.167], [2.674, 5.747, 14.887], [-4.093, 5.745, 14.888], [4.628, 4.369, 14.926], [-2.141, 4.367, 14.925], [1.841, 3.542, 15.47], [-4.928, 3.541, 15.471], [0.146, 1.177, 15.973], [0.146, 5.967, 15.97], [-2.624, 1.976, 16.543], [-2.622, 6.763, 16.544], [-0.683, 3.372, 16.601], [-0.681, 8.162, 16.602], [-3.236, 4.554, 17.373], [3.534, 4.557, 17.37], [1.864, 2.16, 17.372], [1.863, 6.945, 17.375], [-0.691, 0.978, 18.222], [-0.697, 5.77, 18.214], [-5.526, 4.365, 18.211], [1.241, 4.365, 18.212], [-1.555, 8.348, 18.826], [-1.553, 3.561, 18.821], [-3.21, 5.965, 19.26], [3.56, 5.957, 19.266], [0.756, 1.969, 19.925], [0.755, 6.752, 19.912], [2.688, 3.36, 19.849], [-4.09, 3.357, 19.86], [0.136, 4.547, 20.666], [0.127, 9.335, 20.687], [-1.529, 6.942, 20.718], [-1.531, 2.159, 20.713]]}, "structure_relaxed_in_r2scan": {"lattice_angstrom": [[6.769, 4.786, 0.0], [-6.769, 4.786, 0.0], [3.823, -1.365, 33.759]], "species": ["Rh", "Rh", "Si", "Si", "Si", "Si", "Si", "Si", "Si", "Si", "Rh", "Rh", "Rh", "Rh", "Rh", "Rh", "B", "B", "As", "As", "As", "B", "As", "As", "B", "As", "B", "As", "As", "B", "B", "B", "As", "B", "As", "B", "As", "B", "As", "B", "As", "B", "As", "B", "As", "B", "As", "B", "As", "B", "As", "B", "As", "B", "As", "B", "As", "B", "As", "B", "As", "B", "As", "B", "As", "B", "As", "B", "As", "B", "As", "B", "As", "B", "As", "B", "As", "B", "As", "B", "As", "B", "As", "B", "As", "B", "As", "B", "B", "As", "As", "B", "B", "As", "As", "As", "As", "B", "B", "B", "B", "As", "As", "Rh", "Rh", "Si", "Si", "Rh", "Rh", "Rh", "Rh", "Si", "Si", "Rh", "Rh", "Si", "Si", "Si", "Si", "Si", "Si", "Rh", "Rh", "Rh", "Rh", "Rh", "Rh", "Rh", "Rh", "Si", "Si", "Si", "Si", "Si", "Si", "Si", "Si", "Rh", "Rh", "Rh", "Rh", "Rh", "Rh", "Rh", "Rh", "Si", "Si", "Si", "Si", "Si", "Si", "Si", "Si", "Rh", "Rh", "Rh", "Rh", "Rh", "Rh"], "cartesian_positions_angstrom": [[-1.2, 2.408, -12.44], [-1.2, 7.167, -12.455], [0.816, 0.96, -12.445], [0.818, 5.753, -12.392], [4.819, 4.953, -11.791], [-1.973, 4.968, -11.77], [3.039, 2.398, -11.241], [3.052, 7.19, -11.163], [0.244, 3.414, -10.748], [0.289, 8.187, -10.757], [-4.458, 4.754, -10.687], [2.282, 4.77, -10.556], [-0.22, 1.001, -10.224], [-0.239, 5.934, -10.136], [4.677, 3.418, -9.998], [-2.073, 3.526, -9.967], [-3.387, 4.716, -8.605], [3.5, 4.617, -8.583], [-2.022, 6.221, -8.512], [-5.181, 5.916, -8.463], [-1.871, 1.336, -8.395], [6.602, 4.882, -8.264], [1.322, 5.567, -8.347], [-3.438, 3.6, -6.829], [1.657, 7.093, -6.825], [3.378, 3.597, -6.761], [1.709, 2.408, -6.776], [-0.055, 8.3, -6.797], [0.09, 3.678, -6.784], [-1.694, 2.511, -6.744], [-1.73, 7.14, -6.707], [-3.419, 4.769, -5.088], [1.692, 5.995, -5.062], [-0.002, -0.016, -5.097], [-1.71, 5.951, -5.061], [0.017, 4.794, -5.055], [-1.674, 1.226, -5.082], [3.384, 4.811, -5.075], [-5.087, 5.974, -5.086], [-1.692, 7.18, -3.384], [-3.384, 3.59, -3.384], [1.692, 2.393, -3.384], [0.0, 8.376, -3.384], [1.692, 7.18, -3.384], [0.0, 3.59, -3.384], [-1.692, 2.393, -3.384], [3.384, 3.59, -3.384], [-6.769, 4.786, -1.692], [-1.692, 5.983, -1.692], [3.384, 4.786, -1.692], [-5.077, 5.983, -1.692], [-3.384, 4.786, -1.692], [1.692, 5.983, -1.692], [0.0, 4.786, -1.692], [-1.692, 1.197, -1.692], [1.692, 2.393, 0.0], [0.0, 8.376, 0.0], [-1.692, 2.393, 0.0], [3.384, 3.59, 0.0], [-1.692, 7.18, 0.0], [-3.384, 3.59, 0.0], [1.692, 7.18, 0.0], [0.0, 3.59, 0.0], [3.384, 4.786, 1.692], [-5.077, 5.983, 1.692], [0.0, 4.786, 1.692], [-1.692, 1.197, 1.692], [-6.769, 4.786, 1.692], [-1.692, 5.983, 1.692], [-3.384, 4.786, 1.692], [1.692, 5.983, 1.692], [-1.692, 2.393, 3.384], [3.384, 3.59, 3.384], [1.692, 7.18, 3.384], [0.0, 3.59, 3.384], [1.692, 2.393, 3.384], [0.0, 8.376, 3.384], [-1.692, 7.18, 3.384], [-3.384, 3.59, 3.384], [0.009, 4.799, 5.069], [-1.693, 1.191, 5.047], [-3.393, 4.788, 5.088], [1.694, 5.987, 5.093], [3.376, 4.788, 5.088], [-5.075, 5.987, 5.093], [0.009, 0.012, 5.069], [-1.693, 5.977, 5.047], [-1.687, 7.22, 6.667], [-1.687, 2.434, 6.667], [0.005, 8.38, 6.772], [0.005, 3.594, 6.772], [1.684, 7.18, 6.797], [1.684, 2.394, 6.797], [3.374, 3.572, 6.796], [-3.395, 3.573, 6.796], [5.086, 5.974, 8.269], [-1.683, 5.974, 8.269], [3.392, 4.819, 8.448], [-3.377, 4.82, 8.448], [6.744, 4.772, 8.504], [-0.025, 4.772, 8.504], [1.674, 5.96, 8.522], [1.674, 1.175, 8.521], [-0.321, 3.386, 10.079], [-0.32, 8.171, 10.078], [-2.423, 6.926, 10.289], [-2.423, 2.141, 10.289], [3.639, 4.432, 10.67], [-3.13, 4.433, 10.671], [2.004, 6.805, 10.841], [2.003, 2.019, 10.842], [1.325, 4.416, 11.399], [-5.444, 4.414, 11.4], [-0.751, 1.064, 11.74], [-0.75, 5.849, 11.742], [-1.414, 8.323, 12.209], [-1.415, 3.537, 12.211], [3.577, 5.894, 12.625], [-3.191, 5.895, 12.625], [0.834, 6.767, 13.237], [0.833, 1.981, 13.235], [-3.945, 3.411, 13.2], [2.822, 3.413, 13.2], [0.182, 9.229, 13.966], [0.18, 4.443, 13.969], [-1.5, 2.037, 14.25], [-1.5, 6.826, 14.248], [2.609, 5.802, 14.842], [-4.162, 5.806, 14.839], [4.658, 4.347, 14.866], [-2.113, 4.348, 14.866], [1.887, 3.507, 15.451], [-4.878, 3.511, 15.45], [0.197, 1.122, 15.924], [0.2, 5.912, 15.926], [-2.576, 1.977, 16.504], [-2.582, 6.773, 16.505], [-0.502, 3.436, 16.536], [-0.503, 8.217, 16.531], [-3.192, 4.442, 17.171], [3.568, 4.435, 17.173], [1.894, 2.037, 17.437], [1.898, 6.825, 17.432], [-0.784, 1.019, 18.154], [-0.796, 5.845, 18.161], [-5.499, 4.378, 18.116], [1.269, 4.37, 18.122], [-1.524, 8.297, 18.743], [-1.519, 3.52, 18.724], [-3.167, 5.934, 19.138], [3.6, 5.927, 19.128], [0.809, 1.956, 19.802], [0.816, 6.753, 19.798], [2.859, 3.425, 19.741], [-3.935, 3.434, 19.729], [0.167, 4.433, 20.454], [0.153, 9.232, 20.532], [-1.47, 6.857, 20.76], [-1.484, 2.073, 20.688]]}}, {"contact_face": "(100)", "contact_strains_percent": [2.2, -3.6], "area_angstrom2": 64.8, "formula": "As52B49Rh39Si38", "electron_barrier_eV": 1.57, "hole_barrier_eV": 0.19, "interface_energy_J_per_m2": 1.71, "rough_electron_barriers_at_the_semiconductors_upper_and_lower_faces_from_the_field_in_its_middle_eV": [1.47, 1.66], "k_mesh": [4, 4, 1], "largest_force_eV_per_angstrom": 0.048, "relaxation_settled": true, "thickest_mixed_layer_angstrom": 0.0, "contact_atoms": 77, "contact_atoms_over_3.6_angstrom_from_the_semiconductors": 55, "structure_from_the_learned_potential": {"lattice_angstrom": [[-6.769, 0.0, 0.0], [-3.384, -9.573, 0.0], [-0.411, -1.84, 37.762]], "species": ["Si", "Si", "Rh", "Rh", "Si", "Rh", "Si", "Rh", "Rh", "Si", "Rh", "Si", "Si", "Si", "Rh", "Rh", "Rh", "As", "As", "As", "B", "B", "As", "As", "B", "As", "B", "B", "As", "B", "As", "B", "As", "B", "As", "As", "B", "As", "B", "B", "As", "B", "As", "B", "As", "B", "As", "B", "As", "B", "As", "B", "As", "B", "As", "B", "As", "B", "As", "B", "As", "B", "As", "B", "As", "B", "As", "B", "As", "B", "As", "B", "As", "B", "As", "B", "As", "B", "As", "B", "As", "B", "As", "B", "As", "B", "As", "B", "As", "B", "As", "B", "As", "B", "As", "B", "As", "As", "B", "As", "B", "As", "B", "B", "As", "As", "B", "B", "B", "As", "As", "As", "As", "B", "B", "As", "B", "As", "Rh", "Rh", "Si", "Si", "Si", "Rh", "Rh", "Si", "Si", "Si", "Rh", "Rh", "Rh", "Si", "Rh", "Si", "Rh", "Si", "Rh", "Rh", "Rh", "Si", "Si", "Si", "Rh", "Rh", "Rh", "Si", "Si", "Si", "Si", "Si", "Si", "Rh", "Rh", "Rh", "Rh", "Rh", "Rh", "Si", "Si", "Si", "Si", "Si", "Si", "Rh", "Rh", "Rh", "Rh", "Rh", "Rh", "Si", "Si", "Si", "Si", "Si", "Si", "Rh", "Rh", "Rh"], "cartesian_positions_angstrom": [[-4.559, -3.348, -13.982], [-7.985, -6.53, -13.895], [-6.866, -8.892, -13.978], [-3.499, -5.627, -13.995], [-1.168, -0.3, -13.73], [-6.816, -2.496, -13.842], [-5.06, -7.108, -12.989], [-9.543, -8.247, -12.967], [-2.868, -1.944, -12.955], [-5.163, -0.874, -12.929], [-5.937, -4.88, -12.568], [-3.587, -4.23, -11.926], [-7.869, -3.416, -11.842], [-7.49, -8.097, -11.75], [-8.481, -5.82, -11.7], [-5.276, -8.978, -11.608], [-5.033, -2.399, -11.099], [-6.389, -5.837, -10.323], [-6.927, -0.87, -10.249], [-3.214, -1.099, -10.193], [-4.988, -7.381, -10.106], [-1.555, -2.355, -10.121], [-3.133, -6.393, -9.856], [-4.98, -3.57, -8.64], [-6.66, -4.767, -8.523], [-1.612, -3.616, -8.5], [-6.842, -9.519, -8.457], [-3.302, -4.845, -8.442], [-8.606, -8.291, -8.426], [-3.448, -9.547, -8.394], [-5.141, -8.37, -8.353], [-5.057, -2.415, -6.841], [-6.751, -5.962, -6.798], [-1.684, -2.41, -6.8], [-3.405, -1.197, -6.797], [-6.757, -1.228, -6.786], [-8.467, -7.149, -6.73], [-3.385, -5.956, -6.706], [-5.079, -7.158, -6.709], [-6.774, -4.775, -5.09], [-8.449, -8.379, -5.072], [-3.39, -4.767, -5.046], [-5.071, -8.386, -5.062], [-3.381, -0.012, -5.081], [-5.08, -3.58, -5.103], [-6.756, -0.016, -5.086], [-1.7, -3.577, -5.081], [-5.077, -2.393, -3.384], [-6.769, -5.983, -3.384], [-1.692, -2.393, -3.384], [-3.384, -5.983, -3.384], [-5.077, -7.18, -3.384], [-3.384, -1.197, -3.384], [-8.461, -7.18, -3.384], [-6.769, -1.197, -3.384], [-3.384, 0.0, -1.692], [-5.077, -3.59, -1.692], [-6.769, 0.0, -1.692], [-1.692, -3.59, -1.692], [-3.384, -4.786, -1.692], [-5.077, -8.376, -1.692], [-6.769, -4.786, -1.692], [-8.461, -8.376, -1.692], [-5.077, -7.18, 0.0], [-3.384, -1.197, 0.0], [-8.461, -7.18, 0.0], [-6.769, -1.197, 0.0], [-1.692, -2.393, 0.0], [-3.384, -5.983, 0.0], [-5.077, -2.393, 0.0], [-6.769, -5.983, 0.0], [-3.384, -4.786, 1.692], [-5.077, -8.376, 1.692], [-6.769, -4.786, 1.692], [-8.461, -8.376, 1.692], [-6.769, 0.0, 1.692], [-1.692, -3.59, 1.692], [-3.384, 0.0, 1.692], [-5.077, -3.59, 1.692], [-1.692, -2.393, 3.384], [-3.384, -5.983, 3.384], [-5.077, -2.393, 3.384], [-6.769, -5.983, 3.384], [-8.461, -7.18, 3.384], [-6.769, -1.197, 3.384], [-5.077, -7.18, 3.384], [-3.384, -1.197, 3.384], [-6.76, 0.016, 5.054], [-1.701, -3.598, 5.058], [-3.384, 0.013, 5.089], [-5.083, -3.597, 5.079], [-6.778, -4.804, 5.064], [-8.466, -8.37, 5.08], [-3.392, -4.798, 5.093], [-5.064, -8.367, 5.092], [-1.675, -2.35, 6.692], [-6.793, -6.04, 6.73], [-6.76, -1.17, 6.73], [-5.073, -2.377, 6.757], [-3.39, -1.181, 6.785], [-8.494, -7.224, 6.806], [-3.37, -5.968, 6.832], [-5.085, -7.21, 6.826], [-6.736, -4.785, 8.305], [-1.548, -3.476, 8.37], [-5.079, -3.616, 8.413], [-3.3, -4.625, 8.486], [-0.111, -0.094, 8.501], [-3.487, -0.041, 8.539], [-8.536, -8.413, 8.562], [-5.116, -8.422, 8.572], [-7.258, -1.686, 9.935], [-6.67, -5.889, 10.007], [-4.971, -7.01, 10.05], [-8.39, -7.103, 10.18], [-3.22, -5.83, 10.173], [-5.451, -2.742, 10.222], [-3.919, -1.255, 10.248], [-2.054, -1.468, 11.862], [-5.912, -4.387, 11.87], [-4.668, -7.039, 12.036], [-4.716, -0.24, 12.175], [-1.316, -3.647, 12.214], [-8.968, -7.697, 12.235], [-3.173, -5.154, 12.708], [-4.044, -2.971, 12.654], [-3.916, -9.374, 12.851], [-7.21, -6.228, 12.868], [-6.278, -8.442, 13.098], [-6.318, -1.952, 13.123], [-3.855, -1.168, 14.3], [-5.031, -5.172, 14.34], [-7.339, -4.321, 14.39], [-1.595, -2.019, 14.428], [-3.903, -7.402, 14.447], [-8.347, -8.379, 14.506], [-3.236, -3.687, 15.312], [-6.572, -0.404, 15.41], [-6.598, -6.812, 15.393], [-5.568, -9.013, 15.31], [-2.251, -5.839, 15.28], [-5.562, -2.624, 15.301], [-2.257, -1.404, 16.733], [-8.984, -7.767, 16.81], [-5.618, -4.565, 16.761], [-7.933, -3.657, 16.791], [-4.534, -0.461, 16.806], [-4.541, -6.82, 16.819], [-3.932, -3.045, 17.652], [-3.942, -9.424, 17.677], [-7.304, -6.229, 17.678], [-6.322, -2.038, 17.731], [-6.278, -8.419, 17.728], [-2.91, -5.215, 17.727], [-3.916, -1.077, 19.115], [-3.914, -7.462, 19.133], [-7.297, -4.287, 19.132], [-1.606, -2.025, 19.168], [-8.367, -8.411, 19.174], [-4.991, -5.214, 19.158], [-5.596, -9.01, 20.032], [-2.207, -5.814, 20.032], [-5.592, -2.629, 20.032], [-3.243, -3.61, 20.063], [-6.613, -0.459, 20.084], [-6.604, -6.845, 20.111], [-2.222, -1.35, 21.472], [-9.007, -7.804, 21.464], [-5.618, -4.59, 21.473], [-7.922, -3.65, 21.561], [-4.534, -0.46, 21.543], [-4.539, -6.836, 21.52], [-3.912, -3.074, 22.393], [-3.933, -9.468, 22.422], [-7.388, -6.204, 22.432], [-6.327, -2.074, 22.452], [-6.369, -8.355, 22.555], [-2.87, -5.216, 22.349]]}, "structure_relaxed_in_r2scan": {"lattice_angstrom": [[-6.769, 0.0, 0.0], [-3.384, -9.573, 0.0], [-0.341, -1.81, 37.717]], "species": ["Si", "Si", "Rh", "Rh", "Si", "Rh", "Si", "Rh", "Rh", "Si", "Rh", "Si", "Si", "Si", "Rh", "Rh", "Rh", "As", "As", "As", "B", "B", "As", "As", "B", "As", "B", "B", "As", "B", "As", "B", "As", "B", "As", "As", "B", "As", "B", "B", "As", "B", "As", "B", "As", "B", "As", "B", "As", "B", "As", "B", "As", "B", "As", "B", "As", "B", "As", "B", "As", "B", "As", "B", "As", "B", "As", "B", "As", "B", "As", "B", "As", "B", "As", "B", "As", "B", "As", "B", "As", "B", "As", "B", "As", "B", "As", "B", "As", "B", "As", "B", "As", "B", "As", "B", "As", "As", "B", "As", "B", "As", "B", "B", "As", "As", "B", "B", "B", "As", "As", "As", "As", "B", "B", "As", "B", "As", "Rh", "Rh", "Si", "Si", "Si", "Rh", "Rh", "Si", "Si", "Si", "Rh", "Rh", "Rh", "Si", "Rh", "Si", "Rh", "Si", "Rh", "Rh", "Rh", "Si", "Si", "Si", "Rh", "Rh", "Rh", "Si", "Si", "Si", "Si", "Si", "Si", "Rh", "Rh", "Rh", "Rh", "Rh", "Rh", "Si", "Si", "Si", "Si", "Si", "Si", "Rh", "Rh", "Rh", "Rh", "Rh", "Rh", "Si", "Si", "Si", "Si", "Si", "Si", "Rh", "Rh", "Rh"], "cartesian_positions_angstrom": [[-4.65, -3.378, -13.965], [-8.018, -6.563, -13.876], [-6.931, -8.9, -13.936], [-3.562, -5.654, -13.948], [-1.242, -0.301, -13.715], [-6.901, -2.491, -13.843], [-5.139, -7.095, -12.945], [-9.588, -8.238, -12.946], [-2.986, -1.96, -12.963], [-5.259, -0.886, -12.934], [-6.036, -4.881, -12.596], [-3.627, -4.209, -11.898], [-7.949, -3.401, -11.868], [-7.568, -8.13, -11.644], [-8.529, -5.812, -11.72], [-5.329, -8.968, -11.594], [-5.044, -2.419, -11.064], [-6.493, -5.823, -10.31], [-6.955, -0.88, -10.27], [-3.235, -1.113, -10.207], [-5.059, -7.353, -10.133], [-1.591, -2.383, -10.116], [-3.24, -6.318, -9.872], [-5.017, -3.554, -8.626], [-6.685, -4.763, -8.508], [-1.638, -3.616, -8.48], [-6.826, -9.556, -8.461], [-3.348, -4.831, -8.433], [-8.582, -8.288, -8.482], [-3.427, -9.55, -8.425], [-5.136, -8.387, -8.372], [-5.066, -2.41, -6.836], [-6.756, -5.971, -6.794], [-1.688, -2.404, -6.788], [-3.408, -1.197, -6.782], [-6.763, -1.216, -6.789], [-8.463, -7.162, -6.752], [-3.386, -5.969, -6.712], [-5.085, -7.168, -6.717], [-6.77, -4.778, -5.09], [-8.452, -8.379, -5.077], [-3.388, -4.771, -5.05], [-5.073, -8.387, -5.061], [-3.382, -0.008, -5.077], [-5.079, -3.583, -5.103], [-6.759, -0.012, -5.085], [-1.696, -3.579, -5.08], [-5.077, -2.393, -3.384], [-6.769, -5.983, -3.384], [-1.692, -2.393, -3.384], [-3.384, -5.983, -3.384], [-5.077, -7.18, -3.384], [-3.384, -1.197, -3.384], [-8.461, -7.18, -3.384], [-6.769, -1.197, -3.384], [-3.384, 0.0, -1.692], [-5.077, -3.59, -1.692], [-6.769, 0.0, -1.692], [-1.692, -3.59, -1.692], [-3.384, -4.786, -1.692], [-5.077, -8.376, -1.692], [-6.769, -4.786, -1.692], [-8.461, -8.376, -1.692], [-5.077, -7.18, 0.0], [-3.384, -1.197, 0.0], [-8.461, -7.18, 0.0], [-6.769, -1.197, 0.0], [-1.692, -2.393, 0.0], [-3.384, -5.983, 0.0], [-5.077, -2.393, 0.0], [-6.769, -5.983, 0.0], [-3.384, -4.786, 1.692], [-5.077, -8.376, 1.692], [-6.769, -4.786, 1.692], [-8.461, -8.376, 1.692], [-6.769, 0.0, 1.692], [-1.692, -3.59, 1.692], [-3.384, 0.0, 1.692], [-5.077, -3.59, 1.692], [-1.692, -2.393, 3.384], [-3.384, -5.983, 3.384], [-5.077, -2.393, 3.384], [-6.769, -5.983, 3.384], [-8.461, -7.18, 3.384], [-6.769, -1.197, 3.384], [-5.077, -7.18, 3.384], [-3.384, -1.197, 3.384], [-6.765, 0.016, 5.058], [-1.697, -3.6, 5.06], [-3.387, 0.011, 5.092], [-5.082, -3.598, 5.078], [-6.776, -4.806, 5.066], [-8.47, -8.373, 5.081], [-3.39, -4.798, 5.096], [-5.069, -8.368, 5.089], [-1.676, -2.355, 6.698], [-6.791, -6.043, 6.733], [-6.767, -1.173, 6.733], [-5.081, -2.381, 6.757], [-3.392, -1.188, 6.787], [-8.493, -7.224, 6.806], [-3.369, -5.973, 6.833], [-5.085, -7.212, 6.825], [-6.746, -4.801, 8.312], [-1.548, -3.478, 8.383], [-5.088, -3.626, 8.41], [-3.292, -4.619, 8.493], [-0.112, -0.1, 8.513], [-3.477, -0.046, 8.54], [-8.533, -8.415, 8.566], [-5.116, -8.419, 8.563], [-7.251, -1.666, 9.947], [-6.663, -5.892, 10.033], [-4.967, -7.016, 10.059], [-8.384, -7.105, 10.186], [-3.24, -5.837, 10.161], [-5.471, -2.749, 10.23], [-3.905, -1.277, 10.24], [-2.067, -1.452, 11.897], [-5.931, -4.336, 11.852], [-4.625, -7.146, 12.024], [-4.683, -0.218, 12.149], [-1.326, -3.622, 12.21], [-8.94, -7.664, 12.231], [-3.178, -5.15, 12.719], [-4.058, -2.971, 12.629], [-3.879, -9.371, 12.783], [-7.182, -6.212, 12.886], [-6.265, -8.435, 13.135], [-6.31, -1.932, 13.095], [-3.835, -1.157, 14.288], [-5.017, -5.158, 14.345], [-7.309, -4.267, 14.404], [-1.582, -2.004, 14.417], [-3.882, -7.383, 14.409], [-8.322, -8.383, 14.504], [-3.218, -3.666, 15.294], [-6.584, -0.374, 15.383], [-6.566, -6.794, 15.386], [-5.528, -9.005, 15.31], [-2.216, -5.826, 15.218], [-5.535, -2.599, 15.279], [-2.24, -1.412, 16.742], [-8.964, -7.761, 16.792], [-5.59, -4.57, 16.76], [-7.908, -3.637, 16.787], [-4.514, -0.447, 16.786], [-4.5, -6.801, 16.802], [-3.915, -3.035, 17.637], [-3.922, -9.409, 17.665], [-7.291, -6.216, 17.667], [-6.26, -2.015, 17.686], [-6.244, -8.414, 17.698], [-2.858, -5.201, 17.698], [-3.896, -1.046, 19.122], [-3.893, -7.434, 19.128], [-7.284, -4.247, 19.123], [-1.589, -2.008, 19.152], [-8.353, -8.394, 19.16], [-4.971, -5.198, 19.141], [-5.584, -8.992, 20.023], [-2.196, -5.796, 20.016], [-5.586, -2.604, 20.008], [-3.255, -3.596, 20.038], [-6.626, -0.436, 20.056], [-6.625, -6.821, 20.07], [-2.202, -1.367, 21.482], [-8.98, -7.81, 21.481], [-5.6, -4.577, 21.452], [-7.908, -3.632, 21.529], [-4.508, -0.447, 21.526], [-4.516, -6.816, 21.494], [-3.879, -3.076, 22.384], [-3.909, -9.456, 22.398], [-7.346, -6.192, 22.4], [-6.279, -2.048, 22.427], [-6.298, -8.347, 22.505], [-2.839, -5.223, 22.314]]}}], "notes_on_the_results": {"notes": ["in cell 3 the two interfaces together are rich in the semiconductor's anions, as the search could choose among a face's endings and add atoms; a real contact with fewer to draw on could have another barrier", "at hole barriers under 0.23 eV the Fermi level is inside r²SCAN's own valence band, whose holes may hold the barrier up", "the search could add or remove atoms at the chemical potentials given, as if from a reservoir, and the interface energy includes what that gained; had the two crystals been their only source, with pure elements left over, the same cells would give 1.92 J/m², or less if those elements reacted in turn"]}, "run_times": ["structure search with the learned potential PET-MAD, 3 runs (156 to 178 atoms): 1,103 to 1,215 s each on 16 vCPUs (AMD EPYC).", "r²SCAN relaxation in our DFT code, 3 runs (156 to 178 atoms): 249 to 305 s each on 16 vCPUs (AMD EPYC).", "r²SCAN single point in our DFT code (156 atoms): 714 s on 16 vCPUs (AMD EPYC).", "r²SCAN single point in our DFT code, 2 runs (159 to 178 atoms): 216 to 324 s each on 16 vCPUs (AMD EPYC, Intel Xeon)."]}